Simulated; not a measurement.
{"formula": "Ag2Al2TeSe3", "space_group": "C2", "property": "point defect", "of": {"defect": "Se on Te's site"}, "method": {"name": "HSE06 supercell at one k-point, with the atoms held where r²SCAN+rVV10 left them after a search in PBEsol, and corrected for its size", "program": "VASP 6.6.1, with our DFT code for the band gap and the permittivities, and pydefect 0.10.1 for the correction"}, "notes": ["Charges from +2 to −2 were calculated, in a supercell of 48 atoms whose images lie 11.1 Å apart. There, at one mean-value k-point, away from Γ, VASP relaxed 15 defect structures with PBEsol, and then, with r²SCAN+rVV10, the best at each charge that the defect held. A relaxation stops, often at its first step in the second functional, once it is predicted to gain under 4 meV more in the first or 8 meV in the second, and that gain is counted. One that runs out of steps may have up to 50 meV left. The size correction (after Kumagai and Oba) uses a static permittivity of 8.4 to 8.9 by axis.", "An electron that might trap itself beside it wasn't sought. Only the nearest neighbours are listed, so longer bonds may be left out.", "The remaining notes are on the crystal's structure and ground state.", "r²SCAN+rVV10 puts Cu's and Ag's filled d levels too high, so such a compound's gap is typically 0.6 to 1.1 eV too narrow, and can close."], "structure": {"cell": {"a": 12.573, "b": 6.013, "c": 6.137, "beta": 117.71}, "sites": [["Ag", "4c", 0.133, 0, 0.873], ["Al", "4c", 0.129, 0.5251, 0.3892], ["Te", "2a", 0, 0.2886, 0], ["Se", "2b", 0, 0.7369, 0.5], ["Se", "4c", 0.2495, 0.2697, 0.7107]], "relaxed_in": "r²SCAN+rVV10", "starting_structure": "a calculated one from the Open Quantum Materials Database"}, "values": {"host_band_gap_eV": 2.19, "stable_charges": [0], "transition_levels": []}, "ground_state": {"method": "r²SCAN+rVV10", "program": "our DFT code", "energy_above_hull_meV_per_atom": 29, "magnetic_order": "none"}, "notes_on_the_results": {"notes": ["VASP then ran HSE06 on one of the defect's structures and on the perfect cell, with the atoms held. Those are the states that were stable in r²SCAN or might become so, and the hybrid hasn't tested any other charge. The valence-band top is the perfect cell's highest level, moved by r²SCAN's step from its k-point to the true top, and the gap of 2.2 eV is HSE06's by our DFT code. These values leave out spin–orbit coupling, which narrows the ground state's gap by 0.06 eV.", "The defect is neutral at every Fermi level, with no level found in the gap. No positive state was found to be stable in the gap. No negative state was found to be stable in the gap.", "Counting from the valence-band top, the study from r²SCAN+rVV10's energies, in the same gap, has no level in the gap.", "At a charge of 0, it has 2 Al at 2.42 Å and 2 Ag at 2.67 Å, where Te had 2 Al at 2.60 Å and 2 Ag at 2.76 Å."], "on_the_method": {"known_error": "This sort of defect wasn't checked systematically, but donors' levels deeper than 0.1 eV were 0.3 eV from measured ones on average, and anion vacancies' 0.5 eV."}}, "run_times": {"this_property": ["Our DFT code, r²SCAN single point, 2 runs (8 atoms): 8 s (50 k-points) and 30 s (200 k-points) on 4 vCPUs.", "Our DFT code, r²SCAN single point with band energies, 2 runs (8 atoms, 50 k-points): 9 s (bands at 5 k-points) and 18 s (bands at 106 k-points) on 4 vCPUs (AMD EPYC).", "Our DFT code, HSE06 single point with band energies (8 atoms, 50 k-points, bands at 3 k-points): 92 s on 16 vCPUs (AMD EPYC).", "Our DFT code, r²SCAN single point with band energies (8 atoms, 5×5×5 k-mesh, bands at 4 k-points): 18 s on 4 vCPUs (AMD EPYC).", "Our DFT code, r²SCAN DFPT Γ-point phonons, permittivity and Born charges with their ground state (8 atoms, 75 k-points, 7×7×7 k-mesh for the density and further k-points of its own for the field's response): 78 s on 16 vCPUs (AMD EPYC).", "pydefect, finite-size charge corrections, 12 runs: 3 to 4 s each on 4 vCPUs (AMD EPYC), summing to 40 s.", "Its runs, timed or not, include those on the perfect crystal, and the semilocal search for the defect's structures."]}}